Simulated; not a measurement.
{"formula": "Zr4Nb2Al3C3", "space_group": "C2/c", "property": "relaxed structure and formation energy", "method": {"name": "r²SCAN", "program": "dft", "known_error": "On alloys and other crystals with few anions or none in our tests, it missed measured formation enthalpies by 0.05 eV per atom and volumes by 1.5% on average. Its competing phases and elements may have used any of our builds. Put on one zero, their energies agreed within 0.13 meV per atom in nine of ten, but about one magnetic run in fifty ended in another state."}, "notes": ["A learned potential took the relaxation's first steps, and DFT finished it. No distortion of lower symmetry was looked for, except any that an order of spins or orbitals brings, so the crystal may be unstable against one.", "The hull is built from a list of measured and predicted phases of these elements, in the same method. Most of those were relaxed by a learned potential and then loosely by DFT, which in a few left the potential's cell as it was.", "In our tests the cohesive energies of 22 transition metals missed by 0.4 eV per atom on average, and a compound carries its elements' errors in proportion.", "The states at the Fermi level are averaged over about 0.1 eV.", "A label such as Zr1 counts that element's sites, in the structure's order.", "The formation energy is relative to ω-Zr (lower in r²SCAN than its usual form), bcc Nb, fcc Al and graphite.", "Our list of phases has no other structure of this formula, so none was compared."], "values": {"formation_energy_eV_per_atom": -0.719, "energy_above_hull_meV_per_atom": 28, "cohesive_energy_eV_per_atom": 6.49, "band_gap_eV": 0.0, "states_at_fermi_level_per_eV_per_atom": 0.35, "unenhanced_sommerfeld_coefficient_mJ_per_K2_per_mol_of_atoms": 0.82, "density_g_per_cm3": 5.68, "volume_Å3_per_atom": 16.26, "magnetic_order": "none", "dimensions_of_bonding": 3, "is_polar": false, "nearest_neighbours_Å": {"Nb–C": 2.18, "Zr–C": 2.3, "Al–Al": 2.85}, "neighbours": {"Zr1 and Zr2": "3 C at 2.30 Å, 3 Al at 2.99 to 3.00 Å, 4 Nb at 3.10 to 3.29 Å and 5 Zr at 3.22 to 3.29 Å", "Nb": "3 C (2 at 2.18 and 1 at 2.19 Å), 3 Al (1 at 2.91 and 2 at 2.92 Å), 1 Nb at 2.98 Å and 8 Zr (2 at 3.10, 4 at 3.24 and 2 at 3.29 Å)", "Al1 and Al2": "2 Al at 2.85 to 2.86 Å, 2 Nb at 2.91 to 2.92 Å and 4 Zr at 2.99 to 3.00 Å", "C1": "2 Nb at 2.18 Å and 4 Zr at 2.30 Å [CNb₂Zr₄ octahedron]", "C2": "2 Nb at 2.18 and 2.19 Å and 4 Zr at 2.30 Å [CNb₂Zr₄ octahedron, angles 86 to 94°]"}, "lowest_mixture_of_other_formulas": [{"formula": "Zr6C5", "space_group": "C2/m", "share_of_atoms": 0.393, "formation_energy_eV_per_atom": -0.975, "structure_is_from": "Alexandria"}, {"formula": "Zr2Nb4Al3C3", "space_group": "C2/c", "share_of_atoms": 0.286, "formation_energy_eV_per_atom": -0.689, "structure_is_from": "OQMD"}, {"formula": "ZrAl2", "space_group": "P6_3/mmc", "share_of_atoms": 0.214, "formation_energy_eV_per_atom": -0.607, "structure_is_from": "the Materials Project"}, {"formula": "Nb2Al", "space_group": "P4_2/mnm", "share_of_atoms": 0.107, "formation_energy_eV_per_atom": -0.349, "structure_is_from": "the Materials Project"}], "energy_above_that_mixture_meV_per_atom": 28}, "structure": {"cell": {"a": 9.755, "b": 5.636, "c": 14.566, "beta": 102.92}, "sites": [["Zr", "8f", 0.1143, 0.0796, 0.0928], ["Zr", "8f", 0.2172, 0.0851, 0.4072], ["Nb", "8f", 0.0583, 0.4151, 0.9196], ["Al", "4e", 0, 0.8754, 0.25], ["Al", "8f", 0.1461, 0.437, 0.2491], ["C", "4c", 0.25, 0.25, 0], ["C", "8f", 0.0818, 0.2544, 0.5001]], "relaxed_in": "r²SCAN", "before_relaxation": {"source": "a calculated one from the Open Quantum Materials Database", "space_group": "C2/c", "cell": {"a": 9.778, "b": 5.653, "c": 14.596, "beta": 102.95}, "sites": [["Zr", "8f", 0.1146, 0.0796, 0.0929], ["Zr", "8f", 0.217, 0.085, 0.407], ["Nb", "8f", 0.0581, 0.4153, 0.9189], ["Al", "4e", 0, 0.8763, 0.25], ["Al", "8f", 0.1474, 0.4336, 0.2489], ["C", "4c", 0.25, 0.25, 0], ["C", "8f", 0.0817, 0.2545, 0.5001]]}}, "notes_on_the_results": {"notes": ["Through its 3 C, each Zr shares edges with 2 Zr and 1 Nb, and corners with 5 Zr (Zr–C–Zr 89 to 180°) and 4 Nb. Through its 3 C, Nb shares edges with 2 Zr and 1 Nb, and corners with 8 Zr and 1 Nb (Nb–C–Nb 180°). That count leaves out Al.", "No lower state came from starting with parallel or opposed spins."]}, "run_times": {"relaxation_and_ground_state": ["The learned potential PET-MAD, first guess at the structure, which DFT may not use (24 atoms): 16 s on 4 vCPUs (AMD EPYC).", "r²SCAN single point, 12 runs: from 8 s (24 atoms, 96 k-points, light settings) to 39 s (48 atoms, 50 k-points, spin-polarised, light settings) on 16 vCPUs, summing to 4.0 min.", "r²SCAN relaxation (24 atoms, 120 k-points, 5 steps): 22 s on 16 vCPUs (AMD EPYC).", "r²SCAN single point with band energies (24 atoms, 120 k-points, bands at 164 k-points): 30 s on 16 vCPUs (AMD EPYC).", "Together these used 79 vCPU-minutes."]}}